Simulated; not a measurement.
{"material": "amorphous SiO₂/largely crystalline HfO₂ with an oxide layer of 50% Mg and 50% Po, at 10.9×10¹⁴ cations/cm²", "family": "thinner and thicker dipole layers between amorphous silica and largely crystalline hafnia", "design": {"dopant": "Mg", "codopant": "Po", "share": 50, "cations": 12}, "added_cations_1e14_per_cm2": {"Mg": 5.44, "Po": 5.44}, "method": "Learned potentials made this structure. NEP89 quenched the two films, and PET-MAD relaxed them, and then, with every mass set to 25 u, melted the middle of the stack at 5000 K, held it at 3200 K for 4.5 ps, cooled it to 1400 K in 9 ps and then to 100 K, and relaxed it. r²SCAN at 500 eV (PAW, Γ point, dipole correction) then relaxed it for up to 12 steps, towards 0.12 eV/Å. Atoms tagged 0 stayed where the potentials put them, and those tagged 2 moved as one body. The undoped stacks' and crystalline oxides' values were calculated beforehand in the DFT code, with the same PAW files. A threshold shift is the vacuum step of a blank, which is the same stack with a layer of HfO₂, less this stack's. The blank's layer has as many cations as this one. What HSE06 adds to the blank is taken from a blank with eight. No cell was tested for whether bonds still join the silica to the hafnia.", "check_against_measurements": "At this dose the method failed its check. With La, Al and Y, mean shifts from the blank were 0.37 V off, where predicting no shift gives 0.29, though the three came out in the measured order. From the stack with no layer, which wasn't the check's zero, they were 0.20 V off. The measured values were interpolated or scaled from other doses, and the other elements and quantities are unchecked at this one. Measured with Mg alone, in other stacks: −0.2 V (Ritzenthaler et al., ICICDT 2015) and −0.5 V (Sato et al., VLSI Symposium 2008), both at unknown doses. No measured shift was compared for Po.", "limits": "There is no silicon channel, gate metal or fixed charge, and the layer was put at the interface by hand. The potentials have no explicit long-range electrostatics. PET-MAD's energies favour large dipoles more than r²SCAN's do, so it probably exaggerates differences between layers. The slab's free faces can set its gap. The melt's height is fixed by an assumed volume for each oxide, which the added thickness mostly repeats.", "note": "This is one small glass. Its step scatters from glass to glass by 0.6 to 1.2 V, depending on the layer, so only the mean of many is a prediction. A state's shares are as the DFT code divides it among the atoms, and another division would give other shares.", "zero_of_the_shifts": "The blank only adds HfO₂ to HfO₂, which should shift nothing, yet its vacuum step lies 0.41 ± 0.05 V from that of the stack with no layer, for an unknown cause. So the zero of these shifts is unsure by about that much, and those from the blank were mostly more negative than the measured ones.", "threshold_shift_of_all_cells_V": {"mean": -0.661, "standard_error": 0.072, "cells": 127, "mean_from_the_stack_with_no_layer": -0.252}, "r2SCAN": {"vacuum_step_hafnia_less_silica_eV": -2.181, "slab_gap_eV": 2.862, "highest_filled_state_shares": {"O": 0.95, "Si": 0.04, "Hf": 0.0, "Mg": 0.02, "Po": 0.0}, "lowest_empty_state_shares": {"O": 0.48, "Si": 0.01, "Hf": 0.05, "Mg": 0.0, "Po": 0.46}, "threshold_shift_V": 0.405, "largest_force_left_eV_per_angstrom": 0.107, "dopants": {"Mg": {"effective_coordination_number": 4.64, "oxygen_bond_angstrom": 2.007, "share_of_its_oxygens_on_Si": 0.27, "share_of_its_oxygens_on_Hf": 0.5}, "Po": {"effective_coordination_number": 3.98, "oxygen_bond_angstrom": 2.111, "share_of_its_oxygens_on_Si": 0.29, "share_of_its_oxygens_on_Hf": 0.43}}, "Si_O_Si_bridges": 43, "oxygens_on_one_Si": 10, "O_O_bonds": 0}, "structure_from_the_learned_potentials": {"cell_angstrom": [10.5, 10.5, 30.0], "elements": "O Si O Si O O O O O O Si O Si O O O O Si O Si O O O Si O O Si O O O O Si Si Si O O Si O Si O O O O O O O Si Si Si O Si O Si Si O Si O O O O Si O Si Si O O O O O O Si O O Hf O O O O O O O Hf O O Hf O O Hf Hf Hf Hf O O O O O Hf O O O O O Hf O Hf Hf Hf O Hf O Hf Hf O O O Hf O Hf Hf O O O O Hf O O O O O O Hf O O Hf O O Hf O O Hf Hf O O O Mg Mg O Po O O O Po O Mg O Mg Mg O O Po O O O O O Po O O Po Po Mg O O O", "tags": "100011000101101101011011100110011111000111001110001001111000010000000100112112122211122211122211212112212121122112112112212212222112221121122211111111111111111111111111111111", "positions_angstrom": [[1.15, 3.064, 10.232], [8.499, 0.38, 6.454], [6.005, 5.307, 8.046], [9.253, 5.872, 6.989], [5.275, 9.146, 14.27], [6.877, 3.495, 10.036], [2.183, 1.842, 8.235], [8.112, 10.235, 7.897], [0.698, 2.908, 6.315], [6.199, 8.978, 9.271], [9.8, 2.844, 7.162], [9.453, 5.78, 10.779], [0.952, 1.768, 9.299], [5.594, 0.103, 7.428], [2.905, 3.457, 12.078], [9.915, 10.175, 12.631], [1.512, 9.627, 7.904], [6.517, 8.472, 13.45], [10.091, 1.973, 8.498], [9.476, 7.168, 9.871], [4.413, 4.118, 9.889], [7.318, 10.379, 5.442], [6.781, 0.949, 9.787], [4.377, 3.597, 11.44], [7.898, 9.133, 14.029], [7.854, 5.862, 6.157], [1.434, 7.113, 6.14], [1.801, 9.478, 11.944], [2.852, 8.286, 9.859], [1.994, 0.681, 5.874], [9.397, 4.352, 7.528], [1.786, 8.042, 11.095], [0.741, 0.178, 11.847], [1.37, 3.11, 11.807], [2.047, 6.909, 12.154], [6.31, 6.603, 10.561], [5.011, 2.874, 6.239], [5.503, 6.865, 5.939], [4.252, 7.87, 5.947], [8.39, 8.206, 10.436], [4.12, 2.78, 14.933], [0.669, 0.504, 10.258], [9.069, 6.907, 8.253], [4.816, 9.271, 5.231], [0.404, 7.852, 10.203], [5.145, 4.507, 12.53], [6.717, 2.078, 10.928], [2.5, 8.381, 8.295], [2.096, 2.129, 6.63], [8.59, 2.023, 6.432], [6.751, 8.109, 10.516], [5.71, 4.23, 5.658], [5.738, 3.947, 8.923], [9.65, 5.272, 12.318], [7.674, 1.865, 12.182], [9.326, 9.831, 14.094], [10.068, 5.272, 18.894], [1.685, 7.072, 7.76], [0.053, 6.23, 6.021], [9.991, 10.393, 6.148], [1.025, 9.971, 6.374], [5.128, 2.134, 11.442], [6.66, 10.376, 8.61], [6.28, 5.552, 6.446], [3.852, 8.416, 7.414], [5.303, 1.534, 5.357], [3.381, 3.003, 6.205], [5.571, 2.79, 7.784], [1.128, 8.597, 5.545], [1.138, 1.638, 12.524], [5.718, 0.02, 5.805], [2.946, 6.941, 5.454], [1.366, 3.904, 17.002], [7.89, 9.488, 19.425], [6.399, 9.271, 22.949], [3.044, 0.388, 15.062], [8.525, 7.608, 19.811], [6.397, 4.024, 22.95], [7.124, 4.397, 15.527], [8.15, 3.698, 24.761], [8.149, 8.949, 24.762], [4.647, 5.138, 23.244], [0.843, 7.696, 20.407], [1.13, 0.111, 21.161], [9.879, 1.471, 20.604], [9.898, 9.272, 22.946], [1.156, 1.256, 24.709], [8.148, 10.387, 23.236], [1.083, 3.885, 19.097], [4.609, 4.237, 18.849], [6.29, 1.036, 17.242], [9.901, 1.298, 22.755], [4.65, 1.256, 24.708], [2.895, 4.025, 22.951], [9.996, 3.366, 15.015], [6.442, 0.484, 19.265], [4.649, 10.386, 23.237], [4.614, 0.334, 21.131], [1.146, 3.696, 24.769], [1.052, 1.193, 16.596], [2.611, 5.072, 14.769], [6.398, 6.548, 22.759], [2.898, 7.802, 24.34], [2.793, 0.384, 19.1], [2.898, 2.549, 24.336], [9.66, 1.025, 17.281], [9.898, 2.552, 24.337], [4.728, 10.403, 17.384], [1.454, 9.421, 19.56], [1.144, 8.949, 24.763], [1.148, 5.136, 23.243], [9.866, 6.295, 20.58], [4.294, 4.911, 16.944], [2.901, 1.302, 22.749], [9.938, 10.39, 19.127], [2.722, 6.61, 20.553], [4.644, 3.696, 24.764], [6.56, 6.59, 20.473], [3.025, 1.689, 20.612], [9.901, 4.021, 22.95], [8.141, 1.259, 24.706], [1.162, 5.231, 21.08], [1.154, 6.508, 24.713], [1.147, 10.388, 23.236], [8.102, 5.434, 21.172], [2.903, 6.552, 22.756], [2.897, 9.276, 22.954], [9.898, 6.548, 22.759], [8.15, 6.508, 24.714], [6.444, 5.482, 18.782], [6.391, 1.779, 20.763], [6.396, 1.298, 22.75], [4.649, 8.946, 24.762], [6.399, 7.8, 24.341], [4.795, 2.951, 20.667], [1.102, 2.608, 20.723], [9.898, 7.804, 24.338], [6.147, 8.425, 19.827], [4.648, 5.718, 20.749], [6.396, 2.551, 24.334], [8.15, 5.138, 23.241], [4.648, 6.505, 24.718], [2.971, 3.032, 19.016], [3.228, 8.373, 19.837], [8.208, 5.951, 14.517], [2.778, 0.047, 16.979], [10.084, 2.43, 18.677], [10.286, 7.874, 16.74], [8.15, 2.238, 16.695], [1.365, 9.109, 17.546], [8.192, 2.564, 20.668], [4.647, 4.69, 14.823], [2.578, 5.57, 18.853], [4.653, 9.727, 19.389], [8.228, 10.492, 21.128], [1.375, 6.418, 13.873], [2.423, 5.556, 16.815], [9.933, 6.363, 13.479], [5.924, 2.873, 18.126], [1.478, 2.784, 15.317], [6.336, 8.907, 11.901], [8.664, 6.25, 16.455], [10.344, 8.879, 14.956], [8.237, 4.63, 12.851], [8.009, 10.186, 17.458], [8.124, 2.514, 14.394], [0.39, 4.202, 12.44], [6.681, 6.872, 13.645], [4.655, 0.632, 13.964], [7.964, 4.545, 17.46], [6.664, 5.564, 12.05], [6.284, 1.164, 15.163], [1.188, 6.771, 15.942], [9.267, 0.712, 14.982]]}, "structure_after_r2SCAN": {"cell_angstrom": [10.5, 10.5, 30.0], "elements": "O Si O Si O O O O O O Si O Si O O O O Si O Si O O O Si O O Si O O O O Si Si Si O O Si O Si O O O O O O O Si Si Si O Si O Si Si O Si O O O O Si O Si Si O O O O O O Si O O Hf O O O O O O O Hf O O Hf O O Hf Hf Hf Hf O O O O O Hf O O O O O Hf O Hf Hf Hf O Hf O Hf Hf O O O Hf O Hf Hf O O O O Hf O O O O O O Hf O O Hf O O Hf O O Hf Hf O O O Mg Mg O Po O O O Po O Mg O Mg Mg O O Po O O O O O Po O O Po Po Mg O O O", "tags": "100011000101101101011011100110011111000111001110001001111000010000000100112112122211122211122211212112212121122112112112212212222112221121122211111111111111111111111111111111", "positions_angstrom": [[1.151, 3.1, 10.207], [8.499, 0.38, 6.454], [6.005, 5.307, 8.046], [9.253, 5.872, 6.989], [5.159, 9.196, 14.151], [6.878, 3.495, 10.025], [2.183, 1.842, 8.235], [8.112, 10.235, 7.897], [0.698, 2.908, 6.315], [6.19, 8.96, 9.203], [9.8, 2.844, 7.162], [9.492, 5.784, 10.739], [0.958, 1.792, 9.282], [5.594, 0.103, 7.428], [2.913, 3.516, 12.07], [9.836, 10.306, 12.522], [1.512, 9.627, 7.904], [6.445, 8.583, 13.342], [10.091, 1.973, 8.498], [9.466, 7.184, 9.849], [4.411, 4.135, 9.88], [7.318, 10.379, 5.442], [6.794, 0.917, 9.818], [4.387, 3.615, 11.422], [7.751, 9.38, 13.909], [7.854, 5.862, 6.157], [1.434, 7.113, 6.14], [1.745, 9.485, 11.978], [2.844, 8.34, 9.861], [1.994, 0.681, 5.874], [9.397, 4.352, 7.528], [1.76, 8.082, 11.061], [0.732, 0.221, 11.822], [1.385, 3.136, 11.773], [2.057, 6.921, 12.076], [6.212, 6.618, 10.522], [5.011, 2.874, 6.239], [5.503, 6.865, 5.939], [4.252, 7.87, 5.947], [8.342, 8.16, 10.454], [3.959, 2.964, 14.944], [0.716, 0.524, 10.238], [9.069, 6.907, 8.253], [4.816, 9.271, 5.231], [0.369, 7.917, 10.191], [5.218, 4.469, 12.51], [6.698, 2.087, 10.9], [2.5, 8.381, 8.295], [2.096, 2.129, 6.63], [8.59, 2.023, 6.432], [6.699, 8.107, 10.46], [5.71, 4.23, 5.658], [5.738, 3.947, 8.923], [9.688, 5.316, 12.28], [7.632, 1.948, 12.189], [9.188, 10.056, 13.976], [9.924, 5.616, 18.679], [1.685, 7.072, 7.76], [0.053, 6.23, 6.021], [9.991, 10.393, 6.148], [1.025, 9.971, 6.374], [5.103, 2.133, 11.396], [6.66, 10.376, 8.61], [6.28, 5.552, 6.446], [3.852, 8.416, 7.414], [5.303, 1.534, 5.357], [3.381, 3.003, 6.205], [5.571, 2.79, 7.784], [1.128, 8.597, 5.545], [1.172, 1.67, 12.491], [5.718, 0.02, 5.805], [2.946, 6.941, 5.454], [1.259, 4.303, 16.828], [7.785, 9.826, 19.21], [6.282, 9.672, 22.709], [2.928, 0.401, 14.851], [8.424, 7.942, 19.516], [6.279, 4.425, 22.71], [7.033, 4.623, 15.418], [8.032, 4.099, 24.521], [8.031, 9.35, 24.522], [4.53, 5.539, 23.004], [0.731, 8.069, 20.153], [1.03, 0.506, 20.926], [9.74, 1.86, 20.368], [9.78, 9.673, 22.706], [1.038, 1.657, 24.469], [8.03, 10.788, 22.996], [0.979, 4.258, 18.913], [4.511, 4.564, 18.721], [6.17, 1.323, 17.058], [9.784, 1.698, 22.515], [4.532, 1.657, 24.468], [2.778, 4.426, 22.711], [9.787, 3.651, 15.049], [6.325, 0.772, 19.052], [4.532, 10.787, 22.997], [4.489, 0.699, 20.885], [1.029, 4.097, 24.529], [0.973, 1.575, 16.376], [2.544, 5.351, 14.657], [6.281, 6.949, 22.519], [2.78, 8.203, 24.1], [2.671, 0.758, 18.859], [2.78, 2.95, 24.096], [9.57, 1.327, 17.07], [9.781, 2.952, 24.097], [4.603, 10.69, 17.173], [1.337, 9.81, 19.348], [1.026, 9.35, 24.523], [1.031, 5.537, 23.003], [9.753, 6.676, 20.357], [4.241, 5.218, 16.807], [2.783, 1.703, 22.509], [9.816, 10.768, 18.921], [2.608, 7.002, 20.327], [4.526, 4.097, 24.524], [6.454, 6.934, 20.237], [2.888, 2.045, 20.395], [9.784, 4.422, 22.71], [8.024, 1.66, 24.466], [1.043, 5.618, 20.84], [1.037, 6.909, 24.473], [1.029, 10.789, 22.996], [8.001, 5.809, 20.942], [2.785, 6.953, 22.516], [2.779, 9.677, 22.714], [9.78, 6.949, 22.519], [8.033, 6.909, 24.474], [6.404, 5.765, 18.568], [6.252, 2.138, 20.492], [6.279, 1.699, 22.51], [4.532, 9.346, 24.522], [6.282, 8.201, 24.101], [4.649, 3.323, 20.526], [0.968, 2.994, 20.525], [9.781, 8.205, 24.098], [6.04, 8.76, 19.623], [4.547, 6.086, 20.506], [6.279, 2.952, 24.094], [8.033, 5.539, 23.001], [4.531, 6.906, 24.478], [2.852, 3.392, 18.817], [3.108, 8.748, 19.592], [8.208, 6.11, 14.428], [2.652, 0.385, 16.774], [10.003, 2.791, 18.436], [10.198, 8.136, 16.637], [7.996, 2.484, 16.609], [1.142, 9.523, 17.338], [8.05, 2.94, 20.379], [4.546, 4.844, 14.748], [2.484, 5.932, 18.661], [4.547, 10.069, 19.163], [8.118, 10.875, 20.897], [1.355, 6.739, 13.827], [2.395, 5.906, 16.658], [9.949, 6.443, 13.406], [5.77, 3.119, 18.055], [1.304, 3.197, 15.162], [6.247, 8.975, 11.791], [8.619, 6.486, 16.317], [10.154, 9.072, 14.854], [8.244, 4.71, 12.814], [7.91, 10.444, 17.248], [7.979, 2.764, 14.255], [0.368, 4.183, 12.448], [6.686, 6.997, 13.547], [4.548, 0.644, 13.84], [7.928, 4.809, 17.336], [6.655, 5.624, 12.005], [6.155, 1.345, 14.973], [1.161, 7.143, 15.839], [9.156, 0.966, 14.813]]}, "run_times": ["melt and quench of 2 cells with the learned potential PET-MAD, 64 runs (174 atoms): 2,159 to 5,844 s each on 4 vCPUs (AMD EPYC, Intel Xeon).", "r²SCAN relaxation, 128 runs (174 atoms): 508 to 2,954 s each on 16 vCPUs (AMD EPYC, Intel Xeon).", "HSE06 single point, 4 runs (174 atoms): 959 to 1,443 s each on 16 vCPUs (AMD EPYC)."]}